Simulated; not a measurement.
{"formula": "SrAg3Ge2", "space_group": "C2/m", "property": "plasma frequency and Fermi velocity", "method": {"name": "r²SCAN", "program": "The DFT code and BoltzTraP2 26.3.1", "known_error": "In our tests on 28 metals, its plasma frequencies missed the measured ones by 13% in the median and were mostly too high, most of all in the magnets Fe and FeSn, at 1.7 and 2.6 times the measured."}, "notes": ["BoltzTraP2 interpolated the bands from 5096 irreducible k-points. The sums over the Fermi surface are at 300 K, without spin–orbit coupling. The plasma frequency is Drude's, unscreened. All electrons are taken to have one mean free path λ, which isn't calculated. Correlations that make electrons heavier are left out."], "values": {"plasma_frequency_eV": 3.95, "rms_fermi_velocity_1e5_m_per_s": 5.13, "resistivity_times_mean_free_path_1e-16_ohm_m2": 17.5, "lowest_plasma_frequency_eV": 3.1, "highest_plasma_frequency_eV": 4.74, "resistivity_times_mean_free_path_along_best_axis_1e-16_ohm_m2": 12.5, "resistivity_times_mean_free_path_along_worst_axis_1e-16_ohm_m2": 26.3}, "structure": {"cell": {"a": 16.424, "b": 4.33, "c": 7.894, "beta": 114.94}, "sites": [["Sr", "4i", 0.1507, 0, 0.0687], ["Ag", "4i", 0.0427, 0, 0.3736], ["Ag", "4i", 0.3158, 0, 0.5559], ["Ag", "4i", 0.404, 0, 0.3153], ["Ge", "4i", 0.1928, 0, 0.692], ["Ge", "4i", 0.4816, 0, 0.835]], "relaxed_in": "r²SCAN", "starting_structure": "a calculated one from the Alexandria database"}, "ground_state": {"method": "r²SCAN", "program": "dft", "energy_above_hull_meV_per_atom": 76, "magnetic_order": "none"}, "notes_on_the_results": {"notes": ["The plasma frequency is 4.74 eV along b, 3.82 at 10° from [10−1] and 3.10 at 30° from the normal to the ab plane, with a root mean square of 3.95. On their own k-mesh, these sums have 0.48 states per eV and atom at the Fermi level.", "The resistivity times λ is 12.5 × 10⁻¹⁶ Ω m² along b, 18.7 at 14° from [10−1] and 26.3 at 27° from [101], with a harmonic mean of 17.5."]}, "run_times": {"this_property": ["r²SCAN single point with band energies, 14 runs (12 atoms, 200 k-points): from 15 s (bands at 85 k-points) to 40 s (bands at 1,019 k-points) on 16 vCPUs (AMD EPYC), summing to 7.1 min.", "BoltzTraP2, band interpolation and Boltzmann transport, 4 runs (12 atoms, 6 bands): from 3 s (85 irreducible k-points) to 12 s (1,690 irreducible k-points) on 4 vCPUs (AMD EPYC), summing to 22 s.", "BoltzTraP2, band interpolation and Boltzmann transport (12 atoms, 6 bands, 5,096 irreducible k-points): 61 s on 32 vCPUs (AMD EPYC).", "Together these used 2.5 vCPU-hours."]}}